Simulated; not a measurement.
{"formula": "LuMnPO", "space_group": "Pmc2_1", "property": "magnetic ordering temperature, exchange couplings and magnons", "method": {"name": "r²SCAN fit to collinear orders' energies, with a classical Monte Carlo", "program": "The DFT code and UppASD 6.0.2", "known_error": "On insulators in our tests, it came within a quarter of the measured ordering temperature for 8 of 17, and was mostly too high."}, "notes": ["The couplings are from the energies of collinear orders, with the relaxed crystal held. 23 runs were made, in cells of up to 32 atoms. The k-meshes have 40 to 144 points.", "The magnons are from linear spin-wave theory without anisotropy.", "The Curie–Weiss temperature is much rougher than an ordering temperature, and can have the wrong sign where couplings compete.", "A coupling's neighbours are the number of such pairs that an atom of its first site has, on average.", "With the same couplings, quantum spins S would have mean-field and Curie–Weiss temperatures (S + 1)/S times as large as these classical ones.", "For Cr, Mn, Fe and Ni, r²SCAN's couplings are about 1.2 to 2.2 times too strong (judging by Alaei et al., arXiv:2504.15764). Classical spins order too low, which partly hides that in the temperature.", "The remaining notes are on the crystal's structure and ground state.", "r²SCAN can choose the wrong magnetic order, or give one to a crystal that really has none."], "caution": "The crystal's structure or ground state is in some doubt; see the notes after the results.", "values": {"neel_temperature_K": 218, "mean_field_temperature_K": 431, "curie_weiss_temperature_K": -675, "model_keeps_the_order": true, "magnon_bandwidth_meV": 43, "fastest_magnon_speed_km_per_s": 16, "slowest_magnon_speed_km_per_s": 8.8, "mean_spins_with_what_they_induce_μB": {"Mn": 5.0}, "chief_couplings": [{"pair": "Mn–Mn", "distance_Å": 3.45, "neighbours": 2, "spins": "opposed", "J_meV": -43.0}, {"pair": "Mn–Mn", "distance_Å": 3.76, "neighbours": 2, "spins": "opposed", "J_meV": -19.7}, {"pair": "Mn–Mn", "distance_Å": 5.1, "neighbours": 4, "spins": "parallel", "J_meV": -2.0}, {"pair": "Mn–Mn", "distance_Å": 5.5, "neighbours": 2, "spins": "parallel", "J_meV": -3.8}, {"pair": "Mn–Mn", "distance_Å": 5.84, "neighbours": 2, "spins": "opposed", "J_meV": -3.9}, {"pair": "Mn–Mn", "distance_Å": 6.36, "neighbours": 2, "spins": "parallel", "J_meV": -5.1}, {"pair": "Mn–Mn", "distance_Å": 6.67, "neighbours": 4, "spins": "opposed", "J_meV": -2.4}, {"pair": "Mn–Mn", "distance_Å": 6.94, "neighbours": 4, "spins": "parallel", "J_meV": -1.4}]}, "structure": {"cell": {"a": 3.759, "b": 5.84, "c": 6.36}, "sites": [["Lu", "2a", 0, 0.0462, 0], ["Mn", "2b", 0.5, 0.3847, 0.3536], ["P", "2b", 0.5, 0.2201, 0.7265], ["O", "2a", 0, 0.2531, 0.2811]], "relaxed_in": "r²SCAN", "starting_structure": "a calculated one from the Open Quantum Materials Database"}, "ground_state": {"method": "r²SCAN", "program": "dft", "energy_above_hull_meV_per_atom": 299, "magnetic_order": "antiferromagnetic"}, "notes_on_the_results": {"notes": ["They are fitted to E = −Σ J e·e over pairs of unit vectors, so a positive J favours parallel spins. There are 9 couplings, out to 7.4 Å, which take in those of longer bonds. Of the couplings, 1 is too small to tell from none, and taken as none. The fit misses the energies by 1.6 meV per spin, where those energies span 140 meV per spin. With only 7 of the couplings it misses by 3.0, so the others may be standing in for something else, and the results are rough.", "All of one atom's couplings add up to: Mn +111 meV. In such a sum each counts as positive where it favours this order. In the model, parallel spins lie 143 meV per spin above this order, with the structure held.", "In the model this order is stable against every small turn, so no spiral, canting or other order lies lower.", "The remaining notes are on the crystal's structure and ground state.", "The crystal lies 299 meV per atom above another structure of this formula, one from OQMD in space group P4/nmm.", "Without a U, the gap in r²SCAN of a compound with moments on an open d shell can be several times too narrow."]}, "run_times": {"this_property": ["r²SCAN single point, 15 runs (spin-polarised): from 21 s (8 atoms, 144 k-points) to 41 s (16 atoms, 72 k-points) on 4 vCPUs (Intel Xeon), summing to 7.7 min.", "r²SCAN single point, 8 runs (spin-polarised): from 9 s (16 atoms, 72 k-points) to 47 s (32 atoms, 48 k-points) on 16 vCPUs (Intel Xeon), summing to 3.2 min.", "UppASD, classical Heisenberg Monte Carlo temperature scan with the model's ground state and spin waves (4 spins and 44 couplings per cell, supercells of some thousands of spins): 17 s on 16 vCPUs (AMD EPYC).", "Together these used 86 vCPU-minutes."]}}